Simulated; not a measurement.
{"film": "TiN", "face": "TiN(100)", "precursor": "Ti(N(CH3)2)3Cp", "co_reactants": ["H2", "NH3"], "abbreviations": {"CpH": "cyclopentadiene, C5H6", "Cp": "cyclopentadienyl, C5H5"}, "about": "A calculated cycle of thermal atomic layer deposition (ALD), in growth on one face of the film itself, so it says nothing of nucleation on another material. Its values are calculated, and use a measurement only where they say so. The precursor and the process may never have been tried, and volatility wasn't calculated. * marks an adsorbed species, (g) a gas and (s) a solid. Formulas show which atoms are joined, and no multiple bonds.", "caveat": "In rev-vdW-DF2's tests of this slab with Cl, CO and an adatom, a finer k-mesh than the energies' moved an energy of adsorption by up to 0.03 eV (1.4%), a wider cell (where the site was the same) by 0.010 eV (0.5%), and more held layers by 0.12 eV (6.2%), where the percentages are of those energies' mean size. Its low work function can bring the program's warning of density in the vacuum, but 7.5 Å more vacuum moved the energies of NH₃, NH₂ and Br by under 0.001 eV (0.1% of their binding). Vibrations are taken on a rigid slab, so by the reduced mass the stretch of a bond to one of its N, other than H's, can be a quarter or more too low.", "series": ["Thermal ALD on TiN(100) with H2 and then NH3, in which the metal's precursor changes", "Thermal ALD on TiN(100) from Ti(N(CH3)2)3Cp, in which the co-reactant changes", "Thermal ALD from Ti(N(CH3)2)3Cp and H2 and then NH3, in which the film or its face changes"], "conditions": "Ti(N(CH3)2)3Cp at 10 Pa for 2 s, then H2 at 100 Pa for 10 s, then NH3 at 100 Pa for 10 s, each followed by 5 s in vacuum.", "method": {"slab": "The slab was cut from the crystal at rev-vdW-DF2's lattice (a = 4.230 Å), and is 6.4 Å thick, with its lowest 50% of atoms held and N and Ti outermost. In rev-vdW-DF2 it had the lowest surface energy of 6 endings with the film's own formula, of 6 low-index faces that aren't polar, each in its smallest cell.", "dft": "Plane-wave PAW DFT in our DFT code. Each adsorbed fragment and each step was calculated alone on a slab about 11 to 14 Å wide. Learned potentials proposed poses and paths, and rev-vdW-DF2 gave the structures and the adsorbates' harmonic vibrations. r²SCAN+rVV10, optB88-vdW and RPBE are single points on those. optB88-vdW is close kin to rev-vdW-DF2, so their agreement shows little. RPBE has no dispersion, and can leave a molecule unbound on those structures, which acts as a false barrier to its landing, so its kinetics means little for bulky precursors.", "network": "The steps were listed by rule: the loss of each ligand, the scissions of small fragments, chosen transfers of H and of ligands, and the ways to volatile products. A step outside that list may be faster. A metal complex or silane that any of our cycles doses is taken only in the pose in which it lands, even where a step makes it on the face. Some have a form that is lower by 0.2 to about 2 eV, so such a step can be far too slow. A larger ligand breaks down only by the one or two routes that a rough search with the learned potential PET-MAD found easiest, and takes H in one order. That choice matters: for one Ru precursor, adding other cycles' carbon fragments cut the growth 7 to 600 times, and the precursor's own deposition thousands of times. On a nitride the metal can also take one NH3, or a fragment of it, which may have fewer H as ligands leave. It keeps that while its other ligands leave in one assumed order. The metal and its N then join a nitride as at a kink, bare or with one adsorbed O, or in the further run with one halogen, and nitrides can grow in every run. No N bridges two adsorbed metal atoms, and the slab's own N can be bonded to, but leaves only by way of the solid. An amine or a hydrazine gives the metal N only by breaking on the face. For crowding, species with only N, H and the metal count as a co-reactant's, whichever reactant brought their N.", "rates": "Harmonic transition-state theory, on the adsorbates' own modes less a saddle's lowest, with those under 50 cm⁻¹ raised to that, and ideal gases with their full entropy. There's no tunnelling, and equivalent paths count once. Diffusion and a molecule's landing in its adsorbed state are assumed to have no barrier. An atom joins or leaves a solid, with no barrier, as a bare adatom. On a flat face a lone one usually lies well above the solid, so the last ligand may leave more easily at a real step or island. A metal atom can also do so with one of the face's O, as at a kink, and in a further run with one halogen. Either can give etching, which may or may not be real. Where DFT's layers of a compound film's own elements, or of Al or Zn, gather into islands, atoms also pass straight between those and the solids, which can speed etching as well as growth, though a step's values are a lone adatom's. Other atoms first have to leave theirs.", "simulation": "Our own mean-field rate equations, with 15 sites a nm² and nothing fitted to measurements, ran from the clean face for up to 100 cycles. Residues can go on building up for thousands, so even a growth that isn't marked as still changing may later fall, or stop. By-products never return, one with a metal, Si or B but no C or H leaves no faster than its vapour pressure in that functional allows (where it isn't also a reactant, and the calculated solids and 100 Pa of O2 can make it up; RPBE's is often many powers of ten above the others', and can give false etching), and the face keeps its structure. In a cycle, residues stay on top and block the face, and a solid that their chemical potentials favour is only noted. The precursor was also run by itself, on the steps that all its cycles on this face share, and once more with its metal's carbides, nitrides, oxides and phosphides free to grow and one atomic layer of the film within reach. Any carbon of its own can also become graphite, with no barrier, in a third such run, and in no other. In those three its own O, and its N except on a nitride, are crowded as its other fragments are. No other solid has a surface of its own, so the model can miss the growth of an oxide that ends a real window. The cycles ended sooner only where they repeated exactly, or were very slow to integrate. Any others are marked as still changing if their deposit varied by over 5% plus 0.005 atoms a nm² in the last 30, unless they swing. A swing's mean can depend on the time steps. The metal and each calculated compound of the film's two elements can grow, with no barrier to nucleation or to mixing, though a bare metal atom reaches a compound only through its pure solid, and one atomic layer of the earlier film can react in each cycle, or in the whole of a reactant's run by itself. Many windows rest on that depth. Bare foreign adatoms that are under 1e-20 a site name no solid, unless the face also holds islands of them, or bare carbon chains.", "crowding": "A fragment's binding weakens as in DFT's layers of it, or of one with the same two or more atoms other than H, and steeply beyond the densest, which a small cell can make too sharp for a large ligand. Any other, and NH3, is raised by the layer's spreading pressure times its van der Waals footprint, and if it's volatile by at most its binding. Any attraction in DFT's layers is left out, unless single atoms gather into islands. A gas with a calculated vapour pressure counts as volatile above 1e-4 Pa, a sharp switch that can itself start or stop the growth. Only this cycle's own layers lend their curves, so another cycle on this face may crowd the same fragment differently. A molecule that may lie on top of the layer takes almost no room, so one that evaporates slowly can pile up past a layer. A metal complex's saddle is raised as its reactants are, and any other by the mean of its two sides. There are no hydrogen bonds between unlike species, so NH3 and H2O are hindered too much. In 5678 of our rev-vdW-DF2 calculations of a fragment or a saddle in a layer of another, made after this rule was chosen, the mean rise was 0.52 eV, and 0.80 eV by this rule, whose mean error was 0.50 eV (77% of the rises' mean size). 40% of those layers were of O, CO, Cl or F, and 75% on pure metals. A full layer can jam, since a step's products need their whole size in it, which can give a false lack of growth. Growth can be very sensitive to those sizes: making one residue 7% smaller cut one cycle's a hundredfold, and giving fragments that differ only in H their own sizes, in place of one, moved some onsets by over 200 K, in several functionals alike. The model also assumes that H crowds only H, that bare metal atoms crowd only each other, that a co-reactant's own O, N, halogen, Si, B, Al or Zn species crowd only each other (but for O beside a halide or oxide precursor), and that all the rest crowd each other. In DFT's layers those groups do crowd each other. The assumption stands in for a real layer's defects and for reactions on top of it, so the groups' amounts can add up to more than a real face holds. One further run has a single group. Where a layer was calculated in two cells, and its lone fragment binds more strongly in the wider one than in the narrower, that gain is left out, as is any smaller repulsion."}, "checks_against_measurements": ["This model missed our pass mark against published processes (70% of each outcome right, and temperatures within 50 K, better than guessing their median and 75% in order). So did an earlier version, whose cases guided its changes. It ran at its own doses, on flat faces, and is fitted to no case, but wasn't built blind to any. Growth counted, self-limited or not, at any temperature that the paper tried, unless one foreign solid stayed favoured. The figures are rev-vdW-DF2's. Its new cases are too few for a pass. Of 6 processes that grew the metal, it grew it in 3, but all of those are just old cases with one more dose. In 6 that grew an oxide or a nitride, it grew no metal, but nothing else either. For 7 precursors, its temperatures of decomposition were a mean 219 K from the published ones (42% of the absolute temperature; +162 K with its sign), or 120 K (23%; +40 K) if their carbon can become graphite, against 85 K for guessing their median. Many of the published ones are only upper bounds, and one is disputed. On the old cases, which are no test of the changes, it grew the metal in 19 of the 24 that did (RPBE in 4, and rev-vdW-DF2 in 2 if every adsorbate crowds every other), and wrongly in 3 of the 11 that didn't. It was off by 78 K (16%; +58 K) in 18 lowest reported temperatures of growth, against 47 K for guessing, and by 267 K (50%; +255 K) in 8 of decomposition, or 126 K (24%; +37 K) with graphite, against 86 K. Temperatures outside 50 to 650 °C count as those ends, and without graphite 9 of the 15 precursors didn't decompose below 650 °C. Most of the processes that grew the metal burn the ligands of Ru, Rh or Ir, and none confirms the model's growth from a chloride, or of a silicide or an aluminide.", "The model also missed our pass mark on published processes for Co, Cu, Ni, Pt, W and four nitrides, with no silicide or aluminide among them. They were listed beforehand, but the model was then changed after runs on closely related cycles, and a few weren't calculated. In rev-vdW-DF2 it grew the metal in 13 of 15 that did (7 if every adsorbate crowds every other, and 4 in RPBE), though two of those were only a Cu precursor's own decomposition. The count stayed at 13 until more of nitrogen's steps were added, which made it 14, but that came after these results had been seen, so the gain is no test. It grew the metal in just 2 of 12 more that had been set aside as poorer tests. It grew a conducting nitride in 2 of 10 that did, and only from 450 °C. Of 28 that gave an oxide, another nitride or nothing, it wrongly grew the conductor in 11 (4 with that crowding), and nothing in 14. With O₂ or O₃ as the only co-reactant, all 12 processes of Co, Cu, Ni and W really gave oxides, but it gave the metal in 7. It was off by a mean 122 K (23% of the absolute temperature; +89 K with its sign) in 11 lowest reported temperatures of growth, most of all on the nitrides, against 79 K for guessing their median. In 11 temperatures of decomposition, many only bounds and none on Cu or Ni, it was off by 264 K (51%; +264 K), or 135 K (26%; +84 K) with graphite, against 66 K. Those figures count as 650 °C the 2 that didn't grow below that, and the 7 that didn't decompose (1 with graphite).", "Against the tabulated enthalpies of 26 whole reactions of 12 precursors (halides, carbonyls and RuO₄), for each molecule of precursor, the mean absolute error was 1.57 eV (47% of the mean size) in rev-vdW-DF2, 1.59 (47%) in r²SCAN+rVV10, 1.94 (57%) in optB88-vdW and 1.76 (52%) in RPBE. Every one was too far uphill in every method, so the methods' spread doesn't show this error. VASP repeated three of them in all but RPBE, and was a further 0.05 to 0.36 eV uphill (2% to 13% of the error). In rev-vdW-DF2, 93 differences between them of over 0.3 eV (5.1 on average) were 15% off, and 95% had the right sign. So rev-vdW-DF2 missed our pass mark (0.5 eV and 15%). For 3 that burn two precursors' ligands, the mean absolute error was 5.53 eV (8.9% of the mean size) in rev-vdW-DF2, 4.46 (7.1%) in r²SCAN+rVV10, 5.67 (9.1%) in optB88-vdW and 4.88 (7.8%) in RPBE. So rev-vdW-DF2 missed our pass mark (the same).", "Against 15 barriers of small molecules on Ru, Rh, Ir and NiAl, derived from measurements (three are those of functionals that match molecular beams, one of them RPBE), the mean absolute error was 0.41 eV (46% of the mean size) in rev-vdW-DF2, 0.50 (55%) in r²SCAN+rVV10, 0.35 (39%) in optB88-vdW and 0.16 (18%) in RPBE. On average rev-vdW-DF2 put the 7 from the gas 0.56 eV (77%) too low, the 5 splittings on the surface 0.29 eV (31%) too low and the 3 recombinations 0.28 eV (22%) too high. In rev-vdW-DF2, 29 differences between them of over 0.2 eV (0.87 on average) were 58% off, and 86% had the right sign. So rev-vdW-DF2 missed our pass mark (0.2 eV and 25%, with differences under 50% off and 85% right in sign). RPBE met it. Trends between faces are barely tested. No measured case had a halogen, a precursor or a large ligand, or was on Mo or a silicide.", "Against 9 binding energies of H, O and small molecules on Ru, Rh and Ir, derived from measurements, the mean absolute error was 0.33 eV (29% of the mean size) in rev-vdW-DF2, 0.49 (43%) in r²SCAN+rVV10, 0.33 (29%) in optB88-vdW and 0.29 (25%) in RPBE. In rev-vdW-DF2, all of them were too strong. RPBE's error is mostly that of NH₃ and two alkanes, which it binds too weakly or not at all. In rev-vdW-DF2, 7 differences between them of over 0.2 eV (0.61 on average) were 25% off, and 100% had the right sign. So rev-vdW-DF2 missed our pass mark (0.2 eV and 25%, with differences under 50% off and 85% right in sign). Trends between faces are barely tested. No measured case had a halogen, a precursor or a large ligand, or was on Mo or a compound."], "this_network": {"fragments": 113, "steps": {"with a saddle": 196, "with no saddle on their lowest proposed path": 3, "with an estimated top": 12, "left out for want of a value": 2}, "layers": 15, "left_out": ["Ti(N(CH3)2)3(NH3)(Cp)* → Ti(HN(CH3)2)(N(CH3)2)2(NH2)(Cp)*", "Ti(N(CH3)2)3(NH3)(Cp)* → Ti(N(CH3)2)3(NH2)(Cp)* + H*"]}, "how_steps_are_given": "Each functional's list is the reaction energy and the barrier (electronic, in eV), and log10 of the rate constant per second at 200, 300 and 400 °C. All are for the bare face, and count from reactants that lie apart, so crowding changes them. A rate is the constant times each reactant's coverage, and a landing's is for one site at its dose's pressure. The bonds and the prefactor are rev-vdW-DF2's, and the prefactor goes with the electronic barrier at 300 °C. The lists of fastest steps rank only scissions, chosen transfers and desorption, and not additions or most other reverse steps, which may be faster.", "cycle": {"simulation": "rev-vdW-DF2's at 350 °C", "outcome": "self-limited growth", "its last cycle's balance for each Ti atom, to two figures, without traces but with side reactions, which an endless supply of gas can make huge": "Ti(N(CH3)2)3Cp(g) + 1.2 NH3(g) → TiN(s) + CpH(g) + 0.66 HN(CH3)2(g) + 2.3 CH3NCH2(g) + 2.1 H2(g) + 0.093 N2(g)", "route": "One closed route along that cycle's net flows, for one unit of TiN. Others run beside it, so its net reaction needn't be the balance. On balance this route takes up no H2.", "net": {"reaction": "Ti(N(CH3)2)3Cp(g) + NH3(g) → TiN(s) + CpH(g) + HN(CH3)2(g) + 2 CH3NCH2(g) + 3/2 H2(g)", "electronic energy, and free energy at 200, 300 and 400 °C with each gas at 1 bar, in eV": {"rev-vdW-DF2": [1.77, -1.17, -1.67, -2.17], "r²SCAN+rVV10": [2.12, -0.82, -1.32, -1.82], "optB88-vdW": [1.81, -1.12, -1.63, -2.13], "RPBE": [1.27, -1.66, -2.17, -2.67]}, "agreement": "The functionals agree on the sign at 300 °C, where they differ by up to 0.85 eV, or 50% of its mean size."}, "doses": [{"dose": "Ti(N(CH3)2)3Cp", "sum": "Ti(N(CH3)2)3Cp(g) → Ti(N(CH3)2)(Cp)* + 2 CH3NCH2(g) + H2(g)", "steps": [{"step": "Ti(N(CH3)2)3Cp(g) → Ti(N(CH3)2)3(Cp)*", "rev-vdW-DF2": [-1.11, 0.0, 3.7, 3.6, 2.3], "r²SCAN+rVV10": [-1.83, 0.0, 3.7, 3.7, 3.6], "optB88-vdW": [-1.47, 0.0, 3.7, 3.7, 3.6], "RPBE": [1.8, 1.8, -25.6, -22.0, -19.5]}, {"step": "Ti(N(CH3)2)3(Cp)* → Ti(N(CH3)2)3* + (Cp)*", "rev-vdW-DF2": [-1.22, 7.3, 8.4, 9.2], "r²SCAN+rVV10": [-0.95, 0.87, 4.7, 6.3, 7.4], "optB88-vdW": [-1.16, 0.65, 7.0, 8.2, 9.0], "RPBE": [-1.41, 0.46, 9.1, 9.9, 10.5], "bonds_at_the_saddle": "Ti–C 2.30 Å", "log10_prefactor": 13.9}, {"step": "Ti(N(CH3)2)3* → Ti(N(CH3)2)2* + N(CH3)2*", "rev-vdW-DF2": [0.78, 1.6, -3.1, -0.2, 1.8], "r²SCAN+rVV10": [0.65, 1.61, -3.3, -0.3, 1.7], "optB88-vdW": [0.73, 1.57, -2.8, 0.0, 2.0], "RPBE": [0.68, 1.46, -1.7, 1.0, 2.9], "bonds_at_the_saddle": "Ti–N 3.43 Å", "log10_prefactor": 13.8}, {"step": "Ti(N(CH3)2)2* + (Cp)* → Ti(N(CH3)2)2(Cp)*", "note": "Its top is the highest of several saddles.", "rev-vdW-DF2": [-0.92, 9.1, 9.6, 10.0], "r²SCAN+rVV10": [-0.88, 0.31, 8.6, 9.2, 9.6], "optB88-vdW": [-0.86, 0.24, 9.3, 9.7, 10.1], "RPBE": [-0.72, 0.42, 7.4, 8.2, 8.7], "bonds_at_the_saddle": "Ti–C 3.11 Å", "log10_prefactor": 11.9}, {"step": "Ti(N(CH3)2)2(Cp)* → Ti(N(CH3)2)(Cp)* + N(CH3)2*", "rev-vdW-DF2": [0.55, 1.32, 0.2, 2.6, 4.3], "r²SCAN+rVV10": [0.49, 1.26, 0.8, 3.1, 4.7], "optB88-vdW": [0.53, 1.28, 0.6, 2.9, 4.6], "RPBE": [0.03, 0.98, 3.8, 5.5, 6.8], "bonds_at_the_saddle": "Ti–N 3.61 Å", "log10_prefactor": 14.2}, {"step": "N(CH3)2* → CH3NCH2* + H*", "times": "2", "rev-vdW-DF2": [1.05, 1.05, 2.9, 4.5, 5.7], "r²SCAN+rVV10": [1.1, 1.1, 2.2, 3.9, 5.2], "optB88-vdW": [1.01, 1.01, 3.1, 4.7, 5.8], "RPBE": [1.11, 1.14, 1.1, 3.1, 4.4], "bonds_at_the_saddle": "C–H 2.22 Å", "log10_prefactor": 13.7}, {"step": "CH3NCH2* → CH3NCH2(g)", "times": "2", "rev-vdW-DF2": [1.04, 1.04, 6.4, 8.1, 9.3], "r²SCAN+rVV10": [1.16, 1.16, 5.1, 7.0, 8.4], "optB88-vdW": [1.13, 1.13, 5.5, 7.3, 8.7], "RPBE": [0.27, 0.27, 13.0, 13.1, 13.1], "log10_prefactor": 17.3}, {"step": "2 H* → H2*", "rev-vdW-DF2": [-0.61, 0.27, 9.3, 9.9, 10.3], "r²SCAN+rVV10": [-0.36, 0.49, 7.0, 8.0, 8.7], "optB88-vdW": [-0.51, 0.43, 7.6, 8.5, 9.1], "RPBE": [-0.54, 0.39, 8.1, 8.9, 9.4], "bonds_at_the_saddle": "H–H 1.19 Å", "log10_prefactor": 12.3}, {"step": "H2* → H2(g)", "rev-vdW-DF2": [0.12, 0.12, 13.0, 13.1, 13.1], "r²SCAN+rVV10": [0.17, 0.17, 12.6, 12.7, 12.8], "optB88-vdW": [0.13, 0.13, 13.0, 13.1, 13.1], "RPBE": [-0.07, 0.0, 13.0, 13.1, 13.1], "log10_prefactor": 14.1}]}, {"dose": "NH3", "sum": "Ti(N(CH3)2)(Cp)* + NH3(g) → TiN(s) + CpH(g) + HN(CH3)2(g) + 1/2 H2(g)", "steps": [{"step": "NH3(g) → NH3*", "rev-vdW-DF2": [-0.86, 0.0, 5.3, 5.2, 5.2], "r²SCAN+rVV10": [-0.93, 0.0, 5.3, 5.2, 5.2], "optB88-vdW": [-0.89, 0.0, 5.3, 5.2, 5.2], "RPBE": [-0.37, 0.0, 5.3, 5.2, 5.2]}, {"step": "Ti(N(CH3)2)(NH2)(Cp)* → Ti(N(CH3)2)Cp(NH)* + H*", "rev-vdW-DF2": [0.34, 0.93, 4.2, 5.6, 6.7], "r²SCAN+rVV10": [0.18, 0.97, 3.8, 5.3, 6.4], "optB88-vdW": [0.24, 0.99, 3.5, 5.1, 6.3], "RPBE": [0.98, 3.6, 5.2, 6.3], "bonds_at_the_saddle": "N–H 1.38 Å", "log10_prefactor": 13.9}, {"step": "Ti(N(CH3)2)Cp(NH)* → TiCp(NH)* + N(CH3)2*", "rev-vdW-DF2": [1.31, 1.79, -5.1, -1.8, 0.5], "r²SCAN+rVV10": [1.2, 1.87, -5.9, -2.5, -0.1], "optB88-vdW": [1.28, 1.77, -4.9, -1.6, 0.7], "RPBE": [0.8, 1.67, -3.8, -0.8, 1.4], "bonds_at_the_saddle": "Ti–N 3.09 Å", "log10_prefactor": 13.9}, {"step": "TiCp(NH)* → TiCpN* + H*", "rev-vdW-DF2": [1.05, 1.05, 2.5, 4.2, 5.5], "r²SCAN+rVV10": [0.9, 1.14, 1.5, 3.4, 4.8], "optB88-vdW": [0.93, 1.07, 2.3, 4.1, 5.4], "RPBE": [0.98, 1.19, 1.0, 3.0, 4.4], "bonds_at_the_saddle": "N–H 1.43 Å", "log10_prefactor": 13.5}, {"step": "TiCpN* → TiN* + (Cp)*", "rev-vdW-DF2": [1.47, 1.58, -3.3, -0.4, 1.6], "r²SCAN+rVV10": [1.69, 1.73, -5.0, -1.8, 0.4], "optB88-vdW": [1.43, 1.55, -3.0, -0.2, 1.8], "RPBE": [1.84, 2.0, -7.8, -4.2, -1.6], "bonds_at_the_saddle": "Ti–C 3.13 Å", "log10_prefactor": 13.4}, {"step": "(Cp)* + H* → CpH*", "rev-vdW-DF2": [0.28, 0.88, 3.3, 5.0, 6.1], "r²SCAN+rVV10": [0.53, 1.11, 0.8, 2.9, 4.4], "optB88-vdW": [0.34, 1.01, 1.9, 3.8, 5.1], "RPBE": [0.14, 0.83, 3.8, 5.4, 6.5], "bonds_at_the_saddle": "C–H 1.39 Å", "log10_prefactor": 12.7}, {"step": "CpH* → CpH(g)", "rev-vdW-DF2": [0.69, 0.69, 9.7, 10.8, 11.5], "r²SCAN+rVV10": [0.83, 0.83, 8.1, 9.5, 10.4], "optB88-vdW": [0.8, 0.8, 8.5, 9.8, 10.7], "RPBE": [-0.31, 0.0, 13.0, 13.1, 13.1], "log10_prefactor": 16.8}, {"step": "N(CH3)2* + NH3* → HN(CH3)2* + NH2*", "rev-vdW-DF2": [0.13, 0.13, 10.8, 11.1, 11.4], "r²SCAN+rVV10": [0.1, 0.1, 11.1, 11.4, 11.6], "optB88-vdW": [0.11, 0.11, 11.0, 11.3, 11.5], "RPBE": [0.12, 0.12, 10.9, 11.2, 11.5], "bonds_at_the_saddle": "N–H 1.31 Å, N–H 1.30 Å", "log10_prefactor": 12.3}, {"step": "Ti(N(CH3)2)(Cp)* + NH2* → Ti(N(CH3)2)(NH2)(Cp)*", "rev-vdW-DF2": [-1.15, 0.24, 8.8, 9.2, 9.6], "r²SCAN+rVV10": [-1.08, 0.2, 9.2, 9.6, 9.9], "optB88-vdW": [-1.1, 0.25, 8.6, 9.1, 9.4], "RPBE": [-0.88, 0.42, 6.8, 7.6, 8.2], "bonds_at_the_saddle": "Ti–N 3.08 Å", "log10_prefactor": 11.3}, {"step": "HN(CH3)2* → HN(CH3)2(g)", "rev-vdW-DF2": [1.03, 1.03, 6.9, 8.6, 9.7], "r²SCAN+rVV10": [1.15, 1.15, 5.6, 7.5, 8.8], "optB88-vdW": [1.12, 1.12, 5.9, 7.7, 9.0], "RPBE": [0.19, 0.19, 13.0, 13.1, 13.1], "log10_prefactor": 17.6}, {"step": "TiN* → TiN(s), as at a kink, with no saddle by assumption", "reaction_energy_eV": {"rev-vdW-DF2": -4.02, "r²SCAN+rVV10": -4.18, "optB88-vdW": -3.94, "RPBE": -3.71}}, {"step": "2 H* → H2*", "times": "1/2", "values": "as above"}, {"step": "H2* → H2(g)", "times": "1/2", "values": "as above"}]}]}, "competing_reactions": {"fastest_steps_of_each_reactant_and_ligand": {"Ti(N(CH3)2)3(Cp)*": [{"step": "Ti(N(CH3)2)3(Cp)* → Ti(N(CH3)2)3Cp(g)", "rev-vdW-DF2": [1.11, 1.11, 11.3, 13.1, 13.1], "r²SCAN+rVV10": [1.83, 1.83, 3.7, 6.9, 9.1], "optB88-vdW": [1.47, 1.47, 7.5, 10.1, 11.8], "RPBE": [-1.8, 0.0, 13.0, 13.1, 13.1], "log10_prefactor": 22.9}, {"step": "Ti(N(CH3)2)3(Cp)* → Ti(N(CH3)2)3* + (Cp)*", "values": "as above"}, {"step": "Ti(N(CH3)2)3(Cp)* → Ti(cyclo[CCHCHCHCH])(N(CH3)2)3* + H*", "rev-vdW-DF2": [-0.49, 0.99, 5.3, 6.8, 7.9], "r²SCAN+rVV10": [-0.41, 1.3, 2.0, 4.1, 5.7], "optB88-vdW": [-0.54, 1.11, 4.0, 5.8, 7.1], "RPBE": [-0.51, 0.94, 5.8, 7.3, 8.3], "bonds_at_the_saddle": "C–H 1.41 Å", "log10_prefactor": 15.5}], "H2*": [{"step": "H2* → H2(g)", "values": "as above"}, {"step": "H2* → 2 H*", "rev-vdW-DF2": [0.61, 0.89, 2.6, 4.2, 5.2], "r²SCAN+rVV10": [0.36, 0.85, 3.1, 4.5, 5.5], "optB88-vdW": [0.51, 0.94, 2.0, 3.7, 4.8], "RPBE": [0.54, 0.94, 2.1, 3.7, 4.8], "bonds_at_the_saddle": "H–H 1.19 Å", "log10_prefactor": 11.9}], "NH3*": [{"step": "NH3* + NH* → 2 NH2*", "rev-vdW-DF2": [-0.42, 0.0, 13.0, 13.1, 13.1], "r²SCAN+rVV10": [-0.51, 0.0, 13.0, 13.1, 13.1], "optB88-vdW": [-0.43, 0.0, 13.0, 13.1, 13.1], "RPBE": [-0.42, 0.04, 12.9, 12.7, 12.5], "bonds_at_the_saddle": "N–H 1.29 Å, N–H 1.34 Å", "log10_prefactor": 13.1}, {"step": "NH3* + N* → NH2* + NH*", "rev-vdW-DF2": [-0.68, 0.15, 11.6, 11.6, 11.6], "r²SCAN+rVV10": [-0.97, 0.11, 12.0, 12.0, 11.9], "optB88-vdW": [-0.91, 0.16, 11.4, 11.5, 11.5], "RPBE": [-1.06, 0.24, 10.6, 10.8, 11.0], "bonds_at_the_saddle": "N–H 1.23 Å, N–H 1.40 Å", "log10_prefactor": 12.9}, {"step": "N(CH3)2* + NH3* → HN(CH3)2* + NH2*", "values": "as above"}, {"step": "NH3* → NH3(g)", "rev-vdW-DF2": [0.86, 0.86, 7.0, 8.4, 9.3], "r²SCAN+rVV10": [0.93, 0.93, 6.2, 7.7, 8.8], "optB88-vdW": [0.89, 0.89, 6.7, 8.1, 9.1], "RPBE": [0.37, 0.37, 12.2, 12.7, 13.0], "log10_prefactor": 15.9}, {"step": "NH3* → NH2* + H*", "rev-vdW-DF2": [0.78, 1.06, 2.4, 4.1, 5.2], "r²SCAN+rVV10": [0.55, 1.03, 2.7, 4.3, 5.4], "optB88-vdW": [0.64, 1.08, 2.1, 3.8, 5.0], "RPBE": [0.67, 1.1, 1.9, 3.7, 4.9], "bonds_at_the_saddle": "N–H 1.51 Å", "log10_prefactor": 13.3}], "N(CH3)2*": [{"step": "N(CH3)2* + NH3* → HN(CH3)2* + NH2*", "values": "as above"}, {"step": "N(CH3)2* → CH3NCH2* + H*", "values": "as above"}], "(Cp)*": [{"step": "(Cp)* → cyclo[CCHCHCHCH]* + H*", "rev-vdW-DF2": [1.65, 2.11, -9.1, -5.4, -2.8], "r²SCAN+rVV10": [1.47, 2.15, -9.5, -5.7, -3.1], "optB88-vdW": [1.56, 2.19, -9.9, -6.1, -3.4], "RPBE": [1.68, 2.21, -10.1, -6.2, -3.5], "bonds_at_the_saddle": "C–H 1.62 Å", "log10_prefactor": 13.2}, {"step": "(Cp)* → CHCHCHCHCH*", "rev-vdW-DF2": [2.23, 2.43, -12.8, -8.4, -5.3], "r²SCAN+rVV10": [2.11, 2.42, -12.7, -8.3, -5.3], "optB88-vdW": [2.08, 2.4, -12.5, -8.2, -5.1], "RPBE": [2.05, 2.6, -14.6, -9.9, -6.6], "bonds_at_the_saddle": "C–C 2.18 Å", "log10_prefactor": 13.0}]}, "the_precursor_alone": {"about": "One dose and purge of the precursor on the clean face at 400 °C, in rev-vdW-DF2's simulation.", "gases_given_off_less_taken_up_per_nm2": {"CH3NCH2(g)": 0.71, "H2(g)": 0.35, "Ti(N(CH3)2)3Cp(g)": -0.3, "CpH(g)": 0.027}, "left_on_each_nm2": {"Ti(N(CH3)2)(Cp)*": 0.2, "Ti*": 0.062}, "one_of_its_routes": "Ti(N(CH3)2)3Cp(g) → Ti(N(CH3)2)(Cp)* + 2 CH3NCH2(g) + H2(g)", "steps": [{"step": "Ti(N(CH3)2)3Cp(g) → Ti(N(CH3)2)3(Cp)*", "values": "as above"}, {"step": "Ti(N(CH3)2)3(Cp)* → Ti(N(CH3)2)3* + (Cp)*", "values": "as above"}, {"step": "Ti(N(CH3)2)3* → Ti(N(CH3)2)2* + N(CH3)2*", "values": "as above"}, {"step": "Ti(N(CH3)2)2* + (Cp)* → Ti(N(CH3)2)2(Cp)*", "values": "as above"}, {"step": "Ti(N(CH3)2)2(Cp)* → Ti(N(CH3)2)(Cp)* + N(CH3)2*", "values": "as above"}, {"step": "N(CH3)2* → CH3NCH2* + H*", "times": "2", "values": "as above"}, {"step": "CH3NCH2* → CH3NCH2(g)", "times": "2", "values": "as above"}, {"step": "2 H* → H2*", "values": "as above"}, {"step": "H2* → H2(g)", "values": "as above"}]}, "by_thermodynamics": {"about": "Each reactant's most favourable overall reaction by itself or with the film, whatever its rate, among the calculated solids and this network's gases, by rev-vdW-DF2's free energy at 300 °C.", "Ti(N(CH3)2)3Cp": {"reaction": "Ti(N(CH3)2)3Cp(g) → TiN(s) + 21/4 C(s) + N2(g) + 23/4 CH4(g)", "electronic energy, and free energy at 200, 300 and 400 °C with each gas at 1 bar, in eV": {"rev-vdW-DF2": [-5.48, -9.45, -10.17, -10.88], "r²SCAN+rVV10": [-5.66, -9.63, -10.35, -11.06], "optB88-vdW": [-5.53, -9.5, -10.23, -10.93], "RPBE": [-5.72, -9.69, -10.42, -11.12]}, "agreement": "The functionals agree on the sign at 300 °C, where they differ by up to 0.25 eV, or 2% of its mean size."}, "H2": "none", "NH3": {"reaction": "NH3(g) → 3/2 H2(g) + 1/2 N2(g)", "electronic energy, and free energy at 200, 300 and 400 °C with each gas at 1 bar, in eV": {"rev-vdW-DF2": [0.84, -0.01, -0.12, -0.24], "r²SCAN+rVV10": [0.99, 0.14, 0.03, -0.09], "optB88-vdW": [0.77, -0.08, -0.19, -0.31], "RPBE": [0.8, -0.05, -0.16, -0.28]}, "agreement": "The functionals disagree on the sign at 300 °C, where they differ by up to 0.22 eV, or 176% of its mean size."}}, "decomposition_in_the_gas": {"method": "Single points in Gaussian bases in our DFT code, on PBE0-D3(BJ) structures, for the single steps that a search with the learned potential OrbMol-v2 found likeliest. Saddles have transition-state theory's rates, and bonds that break without one a ceiling, from rejoining at every collision. The rates are for 10 Pa of the vapour in 100 Pa of N2, and are forward ones alone, so less is lost where the products rejoin. Surfaces, chains and routes of several steps aren't counted, and can be far faster. Against 5 measured rates of silanes' and aluminium alkyls' eliminations at high pressure, the rates were off by a mean factor of 18.1 in ωB97M-V, 19.8 in PBE0-D3(BJ) and 86.0 in r²SCAN-D4. As free-energy barriers, in ωB97M-V, 8 differences between them of over 0.2 eV (0.68 on average) were 29% off, and 100% had the right sign. So ωB97M-V missed our pass mark (tenfold, with differences under 50% off and 85% right in sign). No transition metal's rate was checked, nor the slowing at low pressure. These rates aren't in the simulation.", "Ti(N(CH3)2)3Cp": {"fastest_at_400_°C": "Ti(N(CH3)2)3Cp → Ti(CH3NCH2)(N(CH3)2)Cp + HN(CH3)2", "log10 of the calculated channels' forward rate per second at 200, 300 and 400 °C": {"ωB97M-V": [-1.6, 0.9, 2.6], "PBE0-D3(BJ)": [-0.1, 2.1, 3.7], "r²SCAN-D4": [-0.2, 2.0, 3.6], "ωB97M(2)": [-1.1, 1.2, 2.9], "CCSD(T)": [-1.4, 1.0, 2.8]}}, "H2": {"fastest_at_400_°C": "H2 → 2 H", "log10 of a ceiling on the calculated channels' forward rate per second at 200, 300 and 400 °C": {"ωB97M-V": [-39.8, -31.6, -25.8], "PBE0-D3(BJ)": [-38.0, -30.1, -24.5], "r²SCAN-D4": [-39.4, -31.3, -25.6], "ωB97M(2)": [-39.8, -31.6, -25.8], "CCSD(T)": [-40.2, -31.9, -26.1]}}, "NH3": {"fastest_at_400_°C": "NH3 → NH2 + H", "log10 of a ceiling on the calculated channels' forward rate per second at 200, 300 and 400 °C": {"ωB97M-V": [-38.2, -29.6, -23.6], "PBE0-D3(BJ)": [-36.8, -28.6, -22.7], "r²SCAN-D4": [-36.3, -28.1, -22.3], "ωB97M(2)": [-38.4, -29.8, -23.8], "CCSD(T)": [-37.9, -29.4, -23.5]}}}}, "simulated_growth": {"about": "Simulated every 25 °C. Growth is the metal's atoms a nm² in the last cycle, and counts from 0.15. It's unlimited, as in chemical vapour deposition, if it's over 30 or if a dose of the precursor by itself still deposits over a quarter as much after 200 to 1,900 s of it, on the shared steps, which lack any traps or routes that this cycle's add. That deposit may then still be changing, by tenfold or more. What one reactant deposits otherwise is named at about that share, and etching is a net loss of the metal. Such rates assume an endless supply of gas. Self-limited growth needn't be saturated, since the cycle may clear the residues that stop a reactant by itself. A window is where growth is self-limited, the metal's share of the deposit is within 9 at.% of the film's, the precursor doesn't go on depositing with its residues, and no foreign solid is named. One is named only if it's favoured at the end of every dose (in unlimited growth, of the precursor's), among the elements and the incomplete set of compounds, nearly all binary, that were calculated. The face also has to hold over one atom a nm² of each of its foreign elements, even if only in whole ligands, so a solid may be favoured within a window too. Of several, the one that gains most for each of its atoms is named, though another may be more stable. Wherever growth passed those tests as self-limited, up to five cycles were also run with the precursor's dose 100 times as long, and likewise with that of any co-reactant with Al or Zn. The precursor's part of a deposit is its metal, and that co-reactant's is all the rest. Unless that part was then under 4.5 atoms a nm², or under 7.5 times the usual growth, whole runs followed with the dose 10 and 100 times as long, and one that swings gives its mean. A rise from one length to the next is steep if each usual dose's length adds over 0.15 atoms a nm², and over a quarter of the usual growth. Growth doesn't count as self-limited where that part passes 45 atoms a nm² (80 for the precursor on a metal, with a co-reactant of Si or B, or with one of Al or Zn where the precursor alone deposits under 0.15) with or after a steep rise, even if it then levels off. Where the hundredfold dose gave under 45, but over 13.5 and over 22.5 times the usual growth, a dose 1,000 times as long was run too, which counts only if its own rise is steep. All those runs start from the clean face, which a longer dose can poison sooner, so a rise can be missed. The amounts are given up to 400 °C, and not for the further runs. All four functionals put every checked deposition from a halide, a carbonyl or RuO4 too far uphill, by about half of its enthalpy's mean size, so a lack of growth, or etching, may be false even where they agree.", "doubt": "On a nitride the model has only some of the states through which a real cycle may run, and the metal has to lose its halogens and organic ligands before it joins the film. That can decide the outcome, so a lack of growth may be false. What the precursor deposits by itself may be the film, or a solid that would soon cover the face, though it grows at this face's rates. The precursor's carbon has no sink in the model's main runs, so any that stays shuts the face, and limits the growth by assumption. A lack of deposition by the precursor alone, or a window's upper end, is therefore no sign that it's stable. In the other limit, if its carbon can also become graphite with no barrier, which may be too easy, the precursor alone first goes on depositing at 425 °C in rev-vdW-DF2. Only bare C atoms and chains become graphite, so any other fragments can jam the face, and delay that by over 100 K.", "rev-vdW-DF2": {"outcomes": {"50 to 300 °C": "no growth of TiN", "325 to 375 °C": "self-limited growth", "400 °C": "unlimited growth, with solid C favoured", "425 to 450 °C": "unlimited growth, with solid TiC favoured", "475 to 625 °C": "unlimited growth", "650 °C": "no growth of TiN"}, "°C": [100, 150, 200, 250, 300, 350, 400], "Ti in a cycle": [0, 0, 0, 0, 0.068, 0.34, 0.3], "N in a cycle": [0, 0, 0, 0, 0.068, 0.34, 0.3], "Ti from the precursor alone, with no sink for its carbon": [0, 0, 0, 0, 0, 0.0061, 0.11], "Ti from the precursor alone, if its residues can form solids, and its carbon graphite, with no barrier": [0, 0, 0, 0, 0, 0.0061, 0.11], "C left in broken ligands by its first dose": [0.01, 0.019, 0.03, 0.041, 0.11, 0.04, 0.13], "at_300_°C_where_the_cycles_give_no_growth": {"left_on_each_nm2": {"Ti(N(CH3)2)CpN*": 0.28, "Ti(N(CH3)2)Cp(NH)*": 0.23, "(Cp)*": 0.16, "TiCp(NH)*": 0.089}, "most_limiting_step": "TiCpN* → TiN* + (Cp)*, in the dose and purge of NH3. Its barrier on the bare face is 1.58 eV. Made ten times faster both ways, it raises the growth a few cycles later from 0.068 to 0.14, the most of 17 tried that pile up no residue. Over the last 20 of 200 more cycles the mean growth is 0.14 with that haste, and 0.068 without."}}, "r²SCAN+rVV10": {"outcomes": {"50 to 275 °C": "no growth of TiN", "300 °C": "no growth of TiN, with solid C favoured", "325 to 375 °C": "self-limited growth, with solid C favoured", "400 to 550 °C": "self-limited growth", "575 to 650 °C": "unlimited growth, with solid TiC favoured"}, "°C": [100, 150, 200, 250, 300, 350, 400], "Ti in a cycle": [0, 0, 0, 0, 0.034, 0.63, 1.5], "N in a cycle": [0, 0, 0, 0, 0.034, 0.63, 1.5], "Ti from the precursor alone, with no sink for its carbon": [0, 0, 0, 0, 0, 0, 0], "Ti from the precursor alone, if its residues can form solids, and its carbon graphite, with no barrier": [0, 0, 0, 0, 0, 0, 0], "C left in broken ligands by its first dose": [0.24, 0.22, 0.21, 0.2, 0.17, 0.71, 3.8], "at_300_°C_where_the_cycles_give_no_growth": {"left_on_each_nm2": {"Ti(N(CH3)2)CpN*": 1.3, "NH*": 0.93, "(Cp)*": 0.69, "TiCpN*": 0.12}, "most_limiting_step": "Ti(N(CH3)2)Cp(NH)* → TiCp(NH)* + N(CH3)2*, in the dose and purge of NH3. Its barrier on the bare face is 1.87 eV. Made ten times faster both ways, it raises the growth a few cycles later from 0.034 to 0.088, the most of 23 tried that pile up no residue. Over the last 20 of 200 more cycles the mean growth is 0.064 with that haste, and 0.034 without."}}, "optB88-vdW": {"outcomes": {"50 to 275 °C": "no growth of TiN", "300 to 350 °C": "self-limited growth, with solid C favoured", "375 °C": "self-limited growth", "400 °C": "unlimited growth, with solid C favoured", "425 to 550 °C": "unlimited growth, with solid TiC favoured", "575 to 650 °C": "unlimited growth"}, "°C": [100, 150, 200, 250, 300, 350, 400], "Ti in a cycle": [0, 0, 0, 0.0089, 1.2, 1.4], "N in a cycle": [0, 0, 0, 0.0089, 1.2, 1.4], "Ti from the precursor alone, with no sink for its carbon": [0, 0, 0, 0, 0, 0.075, 0.73], "Ti from the precursor alone, if its residues can form solids, and its carbon graphite, with no barrier": [0, 0, 0, 0, 0, 0.075, 0.73], "C left in broken ligands by its first dose": [0, 0, 0.0063, 0.014, 0.17, 0.073, 0.18], "at_275_°C_where_the_cycles_give_no_growth": {"left_on_each_nm2": {"(Cp)*": 1.1, "Ti(N(CH3)2)CpN*": 0.61, "Ti(N(CH3)2)Cp(NH)*": 0.43, "NH*": 0.32}, "most_limiting_step": "TiCpN* → TiN* + (Cp)*, in the dose and purge of NH3. Its barrier on the bare face is 1.55 eV. Made ten times faster both ways, it raises the growth a few cycles later from 0.049 to 0.1, the most of 24 tried that pile up no residue. Over the last 20 of 200 more cycles the mean growth is 0.098 with that haste, and 0.049 without."}}, "RPBE": {"outcomes": {"50 to 650 °C": "no growth of TiN"}, "°C": [100, 150, 200, 250, 300, 350, 400], "Ti in a cycle": [0, 0, 0, 0, 0, 0, 0], "N in a cycle": [0, 0, 0, 0, 0, 0, 0], "Ti from the precursor alone, with no sink for its carbon": [0, 0, 0, 0, 0, 0, 0], "Ti from the precursor alone, if its residues can form solids, and its carbon graphite, with no barrier": [0, 0, 0, 0, 0, 0, 0], "C left in broken ligands by its first dose": [0, 0, 0, 0, 0, 0, 0], "at_400_°C_where_the_cycles_give_no_growth": {"left_on_each_nm2": {}}}, "rev-vdW-DF2, if every adsorbate crowds every other": {"50 to 300 °C": "no growth of TiN", "325 to 375 °C": "self-limited growth", "400 °C": "unlimited growth, with solid C favoured", "425 to 450 °C": "unlimited growth, with solid TiC favoured", "475 to 600 °C": "unlimited growth", "625 to 650 °C": "no growth of TiN"}}, "one_simulated_cycle": {"about": "Cycle 6 of rev-vdW-DF2's simulation at 350 °C, on each nm². Only the largest amounts are given.", "doses": [{"dose": "Ti(N(CH3)2)3Cp", "gases_given_off_less_taken_up": {"CH3NCH2(g)": 0.69, "Ti(N(CH3)2)3Cp(g)": -0.34, "H2(g)": 0.28, "CpH(g)": 0.15}, "left_after_its_purge": {"Ti(N(CH3)2)(Cp)*": 0.33, "(Cp)*": 0.1}, "change_in_solids": {}}, {"dose": "H2", "gases_given_off_less_taken_up": {"CpH(g)": 0.084, "H2(g)": -0.026, "CH3NCH2(g)": 0.025}, "left_after_its_purge": {"Ti(N(CH3)2)(Cp)*": 0.31}, "change_in_solids": {}}, {"dose": "NH3", "gases_given_off_less_taken_up": {"H2(g)": 0.47, "NH3(g)": -0.4, "HN(CH3)2(g)": 0.22, "CpH(g)": 0.11, "CH3NCH2(g)": 0.079, "N2(g)": 0.032}, "left_after_its_purge": {"(Cp)*": 0.24}, "change_in_solids": {"TiN(s)": 0.33}}]}, "simulated_window_up_to_400_°C": {"rev-vdW-DF2": "325 to 375 °C", "r²SCAN+rVV10": "400 °C", "optB88-vdW": "375 °C", "RPBE": "none", "agreement": "The functionals disagree on whether there is one.", "rev-vdW-DF2, if every adsorbate crowds every other": "325 to 375 °C", "rev-vdW-DF2, if the steps whose tops weren't found have no barrier": "325 to 375 °C", "what the precursor's own deposition leaves of each window if its carbon can also become graphite with no barrier": {"rev-vdW-DF2": "325 to 375 °C", "r²SCAN+rVV10": "400 °C", "optB88-vdW": "375 °C"}, "caveat": "Within rev-vdW-DF2's window, a long dose of the precursor by itself favours solid TiC. It might go on decomposing on that solid, which the model can't show, so a real window may end far lower.", "solids_within_a_cycle": "At 350 °C rev-vdW-DF2 favours solid C after Ti(N(CH3)2)3Cp, by 0.64 eV an atom; and C after H2, by 0.53 eV an atom. The model keeps such atoms on top, for another dose to remove, so a real film may be less pure, or that solid.", "self-limited growth, without the window's other conditions": {"rev-vdW-DF2": "325 to 375 °C", "r²SCAN+rVV10": "325 to 400 °C", "optB88-vdW": "300 to 375 °C", "RPBE": "none"}}}